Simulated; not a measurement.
{"formula": "MnFe3", "space_group": "I4/mmm", "property": "Bader charges", "method": {"name": "r²SCAN, with Bader's analysis of the density", "program": "our DFT code", "known_error": "In our tests on over 100 crystals, our DFT code's and VASP's mean charges of an element differed by 0.01 e in the median, and by about 0.3 e at most, in perchlorates, where our DFT code's match a calculation with all the electrons."}, "notes": ["A Bader charge is not an oxidation state: in a salt it's usually smaller, and in an alloy it also counts how the atoms share the space.", "Our own script averages the atoms' charges, and gives any maximum of the density on a bond between two like atoms of a non-metal or metalloid to those atoms.", "Electrons between the atoms, as in an electride, count as an atom's unless the density has a maximum there.", "The remaining notes are on the crystal's structure and ground state.", "r²SCAN puts the magnetic metals Cr, Fe and Co too low in energy beside many of their compounds, so one that has been made can seem unstable, most of all where that element is among its competing phases.", "r²SCAN can give a metal moments that are too large, or that the real one lacks, and can choose the wrong order."], "caution": "The crystal's structure or ground state is in some doubt; see the notes after the results.", "structure": {"cell": {"a": 4.118, "c": 11.878}, "sites": [["Mn", "4e", 0, 0, 0.1249], ["Fe", "4c", 0, 0.5, 0], ["Fe", "4d", 0, 0.5, 0.25], ["Fe", "4e", 0, 0, 0.3729]], "relaxed_in": "r²SCAN", "starting_structure": "a calculated one from the Alexandria database"}, "values": {"mean_charges_e": {"Mn": 0.26, "Fe": -0.09}, "mean_basin_volumes_Å3": {"Mn": 12.0, "Fe": 12.8}}, "ground_state": {"method": "r²SCAN", "program": "our DFT code", "energy_above_hull_meV_per_atom": 121, "magnetic_order": "ferromagnetic"}, "notes_on_the_results": {"notes": ["The remaining notes are on the crystal's structure and ground state.", "The crystal's relaxation moved far from the starting structure.", "Another structure of this formula, one from the Materials Project in space group P4/mmm, lies 42 meV per atom below the crystal."]}, "run_times": {"this_property": ["Our DFT code, r²SCAN single point with Bader charges (8 atoms, 864 k-points, spin-polarised): 94 s on 4 vCPUs (AMD EPYC)."]}}